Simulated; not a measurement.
{"formula": "Cs2ZnI4", "space_group": "Pnma", "property": "Bader charges", "method": {"name": "r²SCAN+rVV10, with Bader's analysis of the density", "program": "our DFT code", "known_error": "In our tests on over 100 crystals, our DFT code's and VASP's mean charges of an element differed by 0.01 e in the median, and by about 0.3 e at most, in perchlorates, where our DFT code's match a calculation with all the electrons."}, "notes": ["A Bader charge is not an oxidation state: in a salt it's usually smaller, and in an alloy it also counts how the atoms share the space.", "Our own script averages the atoms' charges, and gives any maximum of the density on a bond between two like atoms of a non-metal or metalloid to those atoms.", "The values leave out spin–orbit coupling.", "The remaining notes are on the crystal's structure and ground state.", "The gap of a halide in r²SCAN+rVV10 is typically 25 to 35% too narrow, by our tests.", "With spin–orbit coupling a gap in r²SCAN+rVV10 is usually too narrow, so it needn't be nearer the real one than the gap without."], "caution": "The crystal's structure or ground state is in some doubt; see the notes after the results.", "values": {"mean_charges_e": {"Cs": 0.84, "Zn": 0.8, "I": -0.62}, "mean_basin_volumes_Å3": {"Cs": 41.6, "Zn": 15.2, "I": 54.2}}, "structure": {"cell": {"a": 10.803, "b": 8.212, "c": 14.241}, "sites": [["Cs", "4c", 0.0258, 0.25, 0.1633], ["Cs", "4c", 0.3684, 0.25, 0.8996], ["Zn", "4c", 0.263, 0.25, 0.578], ["I", "4c", 0.0023, 0.25, 0.8949], ["I", "4c", 0.1882, 0.25, 0.404], ["I", "8d", 0.1685, 0.5088, 0.6539]], "relaxed_in": "r²SCAN+rVV10", "starting_structure": "a calculated one from the Materials Project"}, "ground_state": {"method": "r²SCAN+rVV10", "program": "our DFT code", "energy_above_hull_meV_per_atom": 0, "magnetic_order": "none"}, "notes_on_the_results": {"notes": ["The remaining notes are on the crystal's structure and ground state.", "The ground state's band edges weren't searched for again with spin–orbit coupling, so its gap with that may be too wide."]}, "run_times": {"this_property": ["Our DFT code, r²SCAN+rVV10 single point with Bader charges (28 atoms, 36 k-points): 39 s on 16 vCPUs (AMD EPYC)."]}}